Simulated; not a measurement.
{"step": "Ni(acac)2* → Ni(acac)* + acac*", "abbreviations": {"acac": "acetylacetonate, C5H7O2"}, "face": "Ni₂Al₃(10-11)", "about": "Part of a network of reactions for the thermal atomic layer deposition of Ni2Al3 on itself. The slab was cut from the crystal at rev-vdW-DF2's lattice (a = 4.023, c = 4.895 Å), and is 8.5 Å thick, with its lowest 56% of atoms held and Al outermost. In rev-vdW-DF2 it had the lowest surface energy of 27 endings of 9 low-index faces that aren't polar, each in its smallest cell, at chemical potentials midway between those of the film's equilibria with its two neighbouring solids. In rev-vdW-DF2's tests of this slab with Cl, CO and an adatom, a finer k-mesh than the energies' moved an energy of adsorption by up to 0.01 eV (0.9%), a wider cell (where the site was the same) by 0.01 eV (0.9%), and more held layers by 0.04 eV (2.9%), where the percentages are of those energies' mean size.", "method": "Plane-wave PAW DFT in our DFT code. rev-vdW-DF2 made the structures and vibrations, from starts that learned potentials proposed, and r²SCAN+rVV10, optB88-vdW and RPBE are single points on those structures. optB88-vdW is close kin to rev-vdW-DF2, so their agreement shows little, and RPBE has no dispersion, so it binds large fragments too weakly. A star marks what is adsorbed. Each fragment is alone in its cell on a clean face, where a film that grows is crowded and rough. Energies are electronic, with no zero-point energy unless they say so. The slab is Al96Ni48, with its lowest 80 atoms held, in a cell of 1.93 nm² by 27.5 Å, with a dipole correction. Its k-mesh is 2×2 shifted for structures and 3×3 for energies, which are extrapolated from a Gaussian smearing of 0.2 eV. Each energy had a search for lower electronic states. rev-vdW-DF2's also tested for a magnet, and the other methods have spin only where it found one. Wavenumbers are with the slab held still, so by the reduced mass the stretch of a bond to one of its atoms is too low, by up to about half where that atom is much the lighter. Reactants and products are each at their lowest found, and apart, from runs that aren't among those timed here. For a metal complex that any cycle doses, a whole silane, H2, O2, O3 and N2O, that is only among the forms in which it lands from the gas. Free molecules and solids were relaxed in rev-vdW-DF2 too, in cells and meshes of their own, and each method has one cutoff for them and the slab. Atoms count as bonded within 1.22 times the sum of their covalent radii plus 0.1 Å, and hollows of different stacking aren't told apart.", "search": "The learned potential PET-MAD began 32 scans, and refined the lowest, which it also tried at 24 other places. Another learned potential climbed from 32 copies of the lowest tops. DFT tried 3 of the lowest paths, and a lower one may exist. Moves between sites and conformers are taken to be faster than the step. One calculator jumped between all these structures, which is the likely cause of any warning on its trajectory's energy.", "known_errors": ["Against 15 barriers of small molecules on Ru, Rh, Ir and NiAl, derived from measurements (three are those of functionals that match molecular beams, one of them RPBE), the mean absolute error was 0.41 eV (46% of the mean size) in rev-vdW-DF2, 0.50 (55%) in r²SCAN+rVV10, 0.35 (39%) in optB88-vdW and 0.16 (18%) in RPBE. On average rev-vdW-DF2 put the 7 from the gas 0.56 eV (77%) too low, the 5 splittings on the surface 0.29 eV (31%) too low and the 3 recombinations 0.28 eV (22%) too high. In rev-vdW-DF2, 29 differences between them of over 0.2 eV (0.87 on average) were 58% off, and 86% had the right sign. So rev-vdW-DF2 missed our pass mark (0.2 eV and 25%, with differences under 50% off and 85% right in sign). RPBE met it. Trends between faces are barely tested. No measured case had a halogen, a precursor or a large ligand, or was on Mo or a silicide.", "In all 26 whole reactions that were checked against tabulated enthalpies (of metal halides, carbonyls and RuO₄), all four methods put the way from the gaseous precursor to the film too far uphill, by a mean 1.6 to 1.9 eV a molecule (47% to 57% of the mean size). Their spread doesn't show this error, and how it's shared among the steps is unknown.", "A random 162 steps were searched again on PET-MAD alone, about three times as hard and from another seed. In rev-vdW-DF2 its top was over 0.1 eV lower (about 14% of a typical barrier) in 24, and that much higher in 11. Only 10 of the lower ones were converged saddles that lead to the products, and those were at most 0.5 eV lower.", "As a test of the program alone, VASP made r²SCAN+rVV10 single points on the same structures for 1099 steps of smaller fragments without spin. Its barriers differed from our DFT code's by a mean 0.004 eV (0.6% of their mean size), and by at most 0.03."], "outcome": "The top is a saddle that was converged on DFT's forces, with a negative curvature along its mode. DFT relaxations from its two sides gave the structures before and after it. Those could stop at 0.05 eV/Å, so either may be a shelf and no true minimum.", "top_above_the_reactants_eV": {"rev-vdW-DF2": 0.15, "r²SCAN+rVV10": 0.28, "optB88-vdW": 0.15, "RPBE": 0.11, "range": "0.17 eV, 99% of their mean size (0.13 eV without RPBE)"}, "top_above_the_free_molecule_eV": {"rev-vdW-DF2": -5.36, "r²SCAN+rVV10": -5.43, "optB88-vdW": -5.61, "RPBE": -2.94, "range": "2.67 eV, 55% of their mean size (0.25 eV without RPBE)", "signs": "agree"}, "reaction_energy_eV": {"rev-vdW-DF2": -1.46, "r²SCAN+rVV10": -1.44, "optB88-vdW": -1.46, "RPBE": -1.36, "range": "0.10 eV, 7% of their mean size (0.02 eV without RPBE)", "signs": "agree"}, "rates": {"about": "By transition-state theory, at kT/h over the highest in free energy of the top and the two sides, with no tunnelling, diffusion or count of equivalent paths. Where two fragments meet, a constant is per site, and is to be multiplied by both coverages. The adsorbate's atoms vibrate harmonically on a rigid slab, with imaginary modes and those under 50 cm⁻¹ raised to that, which understates the entropy of what is loosely bound.", "°C": [200, 300, 400], "forward": {"rev-vdW-DF2_zero_point_change_to_the_top_eV": -0.01, "rev-vdW-DF2_prefactor_over_the_top_at_300_°C_per_s": "1.7e+12", "log10_rate_constant_per_s": {"rev-vdW-DF2": [10.7, 11.0, 11.2], "r²SCAN+rVV10": [9.4, 9.9, 10.2], "optB88-vdW": [10.8, 11.0, 11.2], "RPBE": [11.1, 11.3, 11.5], "range": [1.7, 1.4, 1.3], "range_without_RPBE": [1.4, 1.1, 1.0]}}, "backward": {"rev-vdW-DF2_zero_point_change_to_the_top_eV": 0.0, "rev-vdW-DF2_prefactor_over_the_top_at_300_°C_per_s": "5.4e+13", "log10_rate_constant_per_s": {"rev-vdW-DF2": [-3.5, -0.4, 1.7], "r²SCAN+rVV10": [-4.5, -1.3, 1.0], "optB88-vdW": [-3.3, -0.3, 1.8], "RPBE": [-2.0, 0.8, 2.8], "range": [2.5, 2.1, 1.8], "range_without_RPBE": [1.2, 1.0, 0.8]}}, "from_the_gas": {"about": "Of an ideal gas that is trapped at every collision, and then either leaves or takes this step, on 15 sites a nm².", "collisions_per_site_and_s_at_10_Pa": [5000.0, 4600.0, 4200.0], "log10_chance_per_collision": {"rev-vdW-DF2": [0.0, 0.0, 0.0], "r²SCAN+rVV10": [0.0, 0.0, 0.0], "optB88-vdW": [0.0, 0.0, 0.0], "RPBE": [0.0, 0.0, 0.0], "range": [0.0, 0.0, 0.0], "range_without_RPBE": [0.0, 0.0, 0.0]}}}, "in_rev-vdW-DF2": {"apart": {"Ni(acac)2*": "Ni to 4 Al and 1 Ni; O to 1 Al (×3); C to 1 Al (×2); O to 2 Al", "Ni(acac)*": "Ni to 4 Al; C to 1 Al; O to 2 Al; O to 1 Al", "acac*": "O to 1 Al; C to 1 Al (×2); O to 2 Al"}, "along_the_path": {"before": {"eV_against_the_top_on_the_structures_mesh": -0.12, "parting_Ni1–O15_Å": 2.1, "bonded": "Ni to 4 Al and 1 Ni; O to 1 Al (×3); C to 1 Al (×2); O to 2 Al"}, "top": {"eV_against_the_top_on_the_structures_mesh": 0.0, "parting_Ni1–O15_Å": 2.94, "bonded": "Ni to 4 Al and 1 Ni; O to 1 Al (×3); C to 1 Al (×2); O to 2 Al"}, "after": {"eV_against_the_top_on_the_structures_mesh": -0.16, "parting_Ni1–O15_Å": 3.46, "bonded": "Ni to 4 Al and 1 Ni; O to 2 Al (×3); O to 1 Al; C to 1 Al (×2)"}}, "at_the_top": {"bonds_to_the_slab_Å": {"Ni1–Al(s)": [2.29, 2.34, 2.54, 2.54], "Ni1–Ni(s)": [2.57], "O7–Al(s)": [1.84], "O15–Al(s)": [1.86], "O21–Al(s)": [1.97], "C22–Al(s)": [2.3], "C24–Al(s)": [2.07], "O29–Al(s)": [1.83, 1.89]}, "own_bonds_Å": {"C2–C6": 1.5, "C6–O7": 1.3, "C6–C8": 1.4, "C8–C10": 1.4, "C10–C11": 1.49, "C10–O15": 1.3, "C16–C20": 1.49, "Ni1–O21": 2.0, "C20–O21": 1.32, "C20–C22": 1.41, "C22–C24": 1.52, "C24–C25": 1.52, "C24–O29": 1.48}, "bader_charge_e": -4.77, "bader_charges_e": {"Ni1": -1.08, "C2": 0.02, "C6": 0.71, "O7": -1.35, "C8": -0.03, "C10": 0.69, "C11": 0.0, "O15": -1.37, "C16": 0.01, "C20": 0.63, "O21": -1.29, "C22": -0.37, "C24": -0.14, "C25": 0.02, "O29": -1.44}, "work_function_eV": {"clean": 3.88, "with_it": 3.16}, "d_band_centre_of_the_bonded_atoms_when_clean_eV": -2.23, "largest_move_of_a_slab_atom_Å": 0.35, "wavenumbers_cm-1": "12i 34 54 95 108 114 121 124 128 135 142 142 149 158 167 191 206 210 212 225 242 254 272 283 363 379 432 456 478 499 504 506 534 571 611 636 719 781 789 815 893 929 936 940 985 989 993 995 999 1006 1015 1069 1114 1173 1177 1268 1322 1332 1338 1344 1346 1350 1384 1393 1395 1404 1413 1418 1418 1428 1452 1461 1521 2818 2889 2909 2924 2932 2956 2961 2977 2994 3034 3037 3045 3046 3113", "structure_Å": "Ni1 0.00 0.00 1.30; C2 0.54 6.36 4.07; H3 0.70 6.14 5.13; H4 -0.49 6.72 3.92; H5 1.21 7.17 3.75; C6 0.76 5.15 3.21; O7 0.61 5.37 1.94; C8 1.11 3.91 3.77; H9 1.27 3.87 4.84; C10 1.29 2.74 3.04; C11 1.78 1.47 3.65; H12 2.78 1.23 3.24; H13 1.13 0.63 3.35; H14 1.84 1.53 4.74; O15 1.04 2.72 1.76; C16 -3.12 -0.55 3.35; H17 -2.49 -0.44 4.26; H18 -2.77 -1.46 2.83; H19 -4.17 -0.68 3.65; C20 -2.92 0.65 2.48; O21 -1.71 0.79 1.98; C22 -3.97 1.51 2.11; H23 -4.91 1.33 2.64; C24 -3.77 2.95 1.70; C25 -3.67 3.86 2.92; H26 -3.49 4.91 2.62; H27 -2.83 3.54 3.58; H28 -4.60 3.82 3.50; O29 -2.48 3.02 0.98; Ni(s) -0.01 0.33 -1.25; Al(s) 1.81 -0.84 0.08; Al(s) -0.87 -1.61 -0.08; Al(s) 1.27 1.86 0.13; Al(s) -1.67 1.53 0.15; Al(s) 0.67 4.68 0.23; Al(s) -4.49 0.65 0.04; Al(s) -4.93 3.59 0.11; Al(s) -1.99 4.37 -0.16"}}, "notes": ["Whatever has over nine atoms other than H is in a wider cell than the rest. Each energy is taken against its own cell's clean slab."], "run_times": ["a search for a fragment's poses with the learned potential PET-MAD (173 atoms): 3,111 s on 16 vCPUs (AMD EPYC).", "a search for a step's saddles with the learned potential PET-MAD (173 atoms): 2,812 s on 16 vCPUs (AMD EPYC).", "rev-vdW-DF2 search for a saddle and its ends in our DFT code, with the learned potential PET-MAD choosing the steps, 2 runs (173 atoms): 2,626 to 4,063 s each on 16 vCPUs (AMD EPYC, Intel Xeon).", "rev-vdW-DF2 relaxation of a slab in our DFT code (144 atoms): 128 s on 16 vCPUs (Intel Xeon).", "rev-vdW-DF2 single point on a slab in our DFT code, with a search for lower electronic states, 2 runs (144 atoms): 99 to 707 s each on 16 vCPUs (AMD EPYC, Intel Xeon).", "r²SCAN+rVV10 single point on a slab in our DFT code, with a search for lower electronic states, 2 runs (144 to 173 atoms): 380 to 834 s each on 16 vCPUs (Intel Xeon).", "optB88-vdW single point on a slab in our DFT code, with a search for lower electronic states, 2 runs (144 to 173 atoms): 94 to 102 s each on 16 vCPUs (AMD EPYC).", "RPBE single point on a slab in our DFT code, with a search for lower electronic states, 2 runs (144 to 173 atoms): 76 to 110 s each on 16 vCPUs (AMD EPYC).", "searches for saddles and their ends with a learned potential, and not DFT (173 atoms): 33 s on one shared H100.", "a run of our DFT code that needed more memory (173 atoms): 646 s on 16 vCPUs (Intel Xeon).", "rev-vdW-DF2 single point on a slab in our DFT code, with a search for lower electronic states (173 atoms): 262 s on 32 vCPUs (AMD EPYC).", "rev-vdW-DF2 force constants of an adsorbate by finite differences in our DFT code, 5 runs (173 atoms): 1,377 to 3,211 s each on 16 vCPUs (AMD EPYC, Intel Xeon)."]}